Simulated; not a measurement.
{"formula": "CuBe2GaS4", "space_group": "I-42m", "property": "band gap", "method": {"name": "HSE06, without phonons or spin–orbit coupling, but for the values that name the coupling", "program": "dft", "known_error": "In our tests on 80 compounds of Cu or Ag, HSE06 missed the measured gap by 0.35 eV on average, and was usually too narrow."}, "notes": ["Coordinates of k are in the reciprocal axes of the conventional cell."], "values": {"band_gap_eV": 3.41, "gap_type": "indirect", "valence_top_at": "Γ", "conduction_bottom_at": "zone-boundary point k = (0, 0, 1)", "least_direct_gap_eV": 3.57, "least_direct_gap_at": "Γ", "band_gap_with_spin_orbit_eV": 3.4}, "structure": {"cell": {"a": 5.076, "c": 10.202}, "sites": [["Cu", "2a", 0, 0, 0], ["Be", "4d", 0, 0.5, 0.25], ["Ga", "2b", 0, 0, 0.5], ["S", "8i", 0.2495, 0.2495, 0.1363]], "relaxed_in": "r²SCAN", "starting_structure": "a calculated one, made by putting other elements into a structure from the Materials Project or the Crystallography Open Database and relaxing it with the learned potential PET-OMat"}, "ground_state": {"method": "r²SCAN", "program": "dft", "energy_above_hull_meV_per_atom": 27, "band_gap_eV": 2.48, "magnetic_order": "none"}, "notes_on_the_results": {"notes": ["The gap with spin–orbit coupling is HSE06's, less the 0.01 eV that the coupling takes from the gap in r²SCAN on this structure."]}, "run_times": {"this_property": ["HSE06 single point with band energies (8 atoms, 75 k-points, bands at 3 k-points): 36 s on 16 vCPUs (Intel Xeon).", "r²SCAN+SOC single point with band energies (8 atoms, 75 k-points, with a search for the band edges): 18 s on 16 vCPUs (AMD EPYC).", "Together these used 14 vCPU-minutes.", "Of these, the runs added for a study of the band edges with spin–orbit coupling used 4.8 vCPU-minutes."]}}